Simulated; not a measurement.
{"formula": "CsBa2YBr8", "space_group": "P2/m", "property": "effective masses", "method": {"name": "r²SCAN+rVV10 without spin–orbit coupling or phonons, as the bare bands' conductivity masses, averaged over each edge's carriers at 300 K", "program": "The DFT code and BoltzTraP2 26.3.1", "known_error": "In our tests against HSE06 with spin–orbit coupling, r²SCAN's mean masses were 8% off for the electrons of 12 semiconductors and 13% off for the holes of nine, which were mostly too light."}, "notes": ["A carrier's mass is the harmonic mean over directions.", "The distance to the next band is the least at one k-point, among the states within 0.1 eV of the edge.", "Values are capped at 50 mₑ. A heavier mass is only rough, and the interpolation's noise can make it far too light.", "Coordinates of k are in the reciprocal axes of the conventional cell.", "The remaining notes are on the crystal's structure and ground state.", "The gap of a halide in r²SCAN+rVV10 is typically 25 to 35% too narrow, by our tests."], "caution": "Some of these results are doubtful; see the notes after them.", "values": {"electron_mass_mₑ": 1.8, "electron_masses_by_direction_mₑ": {"at 3° from the normal to the ab plane": 0.73, "at 3° from a": 4.3, "along b": 15}, "electron_density_of_states_mass_mₑ": 2.3, "effective_density_of_conduction_states_at_300_K_per_cm3": 9e+19, "conduction_bottom_at": "zone-boundary point k = (0.5, 0, −0.5)", "distance_to_the_next_conduction_band_eV": 0.18, "hole_mass_mₑ": 2.0, "hole_masses_by_direction_mₑ": {"at 7° from a": 0.72, "at 7° from the normal to the ab plane": 9.2, "along b": "over 50"}, "hole_density_of_states_mass_mₑ": 3.7, "effective_density_of_valence_states_at_300_K_per_cm3": 1.8e+20, "valence_top_at": "zone-boundary point k = (0, 0.5, 0)", "distance_to_the_next_valence_band_eV": 0.16}, "structure": {"cell": {"a": 7.554, "b": 10.32, "c": 6.026, "beta": 106.23}, "sites": [["Cs", "1a", 0, 0, 0], ["Ba", "2l", 0.5, 0.2501, 0.5], ["Y", "1b", 0, 0.5, 0], ["Br", "2m", 0.2779, 0, 0.5846], ["Br", "2n", 0.2238, 0.5, 0.456], ["Br", "4o", 0.2415, 0.2982, 0.9562]], "relaxed_in": "r²SCAN+rVV10", "starting_structure": "a calculated one from the Alexandria database"}, "ground_state": {"method": "r²SCAN+rVV10", "program": "dft", "energy_above_hull_meV_per_atom": 93, "magnetic_order": "none"}, "notes_on_the_results": {"notes": ["Holes, whose edge lies at the zone-boundary point k = (0, 0.5, 0): 0.72 mₑ at 7° from a, 9.18 at 7° from the normal to the ab plane and 64 along b, with a harmonic mean of 1.99. Their density-of-states mass, with all bands and valleys, is 3.74 mₑ. At the edge's own wavevector, the next band lies 0.29 eV lower. Among the states within 0.1 eV of the edge, that vertical distance falls to about 0.16 eV.", "With spin–orbit coupling the valence top is at Γ, so the holes' masses may differ from these.", "The remaining notes are on the crystal's structure and ground state.", "The crystal's relaxation moved far from the starting structure."]}, "run_times": {"this_property": ["r²SCAN+rVV10 single point with band energies, 5 runs (12 atoms, 24 k-points): from 7 s (bands at 42 k-points) to 52 s (bands at 282 k-points) on 16 vCPUs (Intel Xeon), summing to 2.2 min.", "BoltzTraP2, band interpolation and Boltzmann transport (12 atoms, 8 bands, 539 irreducible k-points): 6 s on 4 vCPUs (AMD EPYC).", "Together these used 36 vCPU-minutes."]}}